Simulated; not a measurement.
{"formula": "Fe2PtGe", "space_group": "P4/mmm", "property": "electric field gradients and quadrupole couplings", "method": {"name": "r²SCAN", "program": "dft", "known_error": "These runs use the DFT code's usual PAW data, as the ground state did."}, "notes": ["The gradients are for atoms at rest. Vzz is the tensor's principal value of largest size. A coupling is the size of eQVzz/h, for the isotope's tabulated quadrupole moment Q (Stone, IAEA, INDC(NDS)-0833, 2021).", "Spin–orbit coupling is left out, which can move the gradients at and beside Pt. In our tests it moved some heavy elements' by next to nothing, and Bi's in Bi₂Se₃ by over half.", "We haven't compared a gradient at Pt with measurement, so the known error doesn't cover it.", "The gradients are those of the magnetic state, whose order, uneven filling of the orbitals or slight distortion can give a site a gradient or an asymmetry that the structure's symmetry forbids. Where it makes a site's atoms differ, the largest is given. An NQR line leaves out the hyperfine field of that order, which would split it.", "The remaining notes are on the crystal's structure and ground state.", "r²SCAN puts the magnetic metals Cr, Fe and Co too low in energy beside many of their compounds, so one that has been made can seem unstable, most of all where that element is among its competing phases.", "r²SCAN can give a metal moments that are too large, or that the real one lacks, and can choose the wrong order."], "caution": "Some of these results are doubtful; see the notes after them.", "structure": {"cell": {"a": 3.687, "c": 4.001}, "sites": [["Fe", "2e", 0, 0.5, 0.5], ["Pt", "1a", 0, 0, 0], ["Ge", "1c", 0.5, 0.5, 0]], "relaxed_in": "r²SCAN", "starting_structure": "a calculated one from the Alexandria database"}, "values": {"sites": {"Fe": {"Vzz_1e21_V_per_m2": -5.34, "asymmetry": 0.68}, "Pt": {"Vzz_1e21_V_per_m2": -20.9, "asymmetry": 0.0, "Vzz_axis": "along c"}, "Ge": {"Vzz_1e21_V_per_m2": 0.06, "asymmetry": 0.0, "isotope": "73Ge", "quadrupole_coupling_size_MHz": 0.275, "highest_NQR_line_MHz": 0.046}}}, "ground_state": {"method": "r²SCAN", "program": "dft", "energy_above_hull_meV_per_atom": 86, "magnetic_order": "ferromagnetic"}, "notes_on_the_results": {"notes": ["By Löwdin's projections in the DFT code, Pt's d orbitals hold 9.01 electrons, and dxy + dx²−y² − (dxz + dyz)/2 − dz² is −0.06, with z along the axis of Vzz. These counts move charge from anions to cations, so they compare only between sites with like neighbours, and to about 0.03 electron. A positive imbalance makes Vzz more positive, but uneven p orbitals, which aren't counted, often outweigh it.", "The gradient at Pt is what is left of large parts that cancel.", "At Fe and Ge, a coarser mesh of k-points may change the gradient by up to a quarter, or by 0.04 × 10²¹ V/m² where it is small."]}, "run_times": {"this_property": ["r²SCAN single point with electric field gradients (4 atoms, 18,000 k-points, spin-polarised): 64 s on 16 vCPUs (Intel Xeon).", "r²SCAN single point with electric field gradients on a coarser k-mesh as a check (4 atoms, 6,776 k-points, spin-polarised): 67 s on 4 vCPUs (Intel Xeon).", "r²SCAN single point (4 atoms, 3,920 k-points, spin-polarised): 2.1 min on 4 vCPUs (Intel Xeon).", "Together these used 30 vCPU-minutes."]}}